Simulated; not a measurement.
{"formula": "As2Te2Se", "space_group": "R-3m", "property": "point defect", "of": {"defect": "Te vacancy"}, "method": {"name": "HSE06 supercell at one k-point, with the atoms held where r²SCAN+rVV10 left them after a search in PBEsol, and corrected for its size", "program": "VASP 6.6.1, with our DFT code for the band gap and the permittivities, our DFT code for the step to the valence-band top, and pydefect 0.10.1 for the correction", "known_error": "Seven anion vacancies' levels were 0.5 eV from measured ones on average. Any check of this hybrid's levels against measurement, here or in the notes, used r²SCAN's step from the supercell's highest filled level to the valence-band top. None was repeated with the hybrid's own step, which is used here. That step is calculated in our DFT code, and is taken to be the same in VASP."}, "notes": ["Charges from +2 to 0 were calculated, in a supercell of 50 atoms whose images lie 10.5 Å apart. There, at one mean-value k-point, away from Γ, VASP relaxed seven defect structures with PBEsol, and then, with r²SCAN+rVV10, the best at each charge that the defect held. A relaxation stops, often at its first step in the second functional, once it is predicted to gain under 4 meV more in the first or 8 meV in the second, and that gain is counted. One that runs out of steps may have up to 50 meV left. The size correction (after Kumagai and Oba) uses a static permittivity of 23 to over 200 by axis.", "The remaining notes are on the crystal's structure and ground state.", "Without spin–orbit coupling, a narrow gap in r²SCAN+rVV10 of a compound of Sb, Te, Hg or Tl can be too wide as well as too narrow.", "With spin–orbit coupling a gap in r²SCAN+rVV10 is usually too narrow, so it needn't be nearer the real one than the gap without."], "caution": "Some of these results are doubtful; see the notes after them.", "values": {"host_band_gap_eV": 0.82, "stable_charges": [2, 0], "further_charges_may_be_stable": true, "transition_levels": [{"charges": "+2/0", "above_valence_band_eV": 0.62, "below_conduction_band_eV": 0.2}]}, "structure": {"cell": {"a": 3.954, "c": 29.543}, "sites": [["As", "6c", 0, 0, 0.3898], ["Te", "6c", 0, 0, 0.2221], ["Se", "3a", 0, 0, 0]], "relaxed_in": "r²SCAN+rVV10", "starting_structure": "a calculated one, made by putting other elements into a structure from the Materials Project or the Crystallography Open Database and relaxing it with the learned potential PET-OMat"}, "ground_state": {"method": "r²SCAN+rVV10", "program": "our DFT code", "energy_above_hull_meV_per_atom": 2, "magnetic_order": "none"}, "notes_on_the_results": {"notes": ["VASP then ran HSE06 on two of the defect's structures and on the perfect cell, with the atoms held. Those are the states that were stable in r²SCAN or might become so, and the hybrid hasn't tested any other charge. The valence-band top is the perfect cell's highest level, moved by HSE06's own step from its k-point to the true top, and the gap of 0.8 eV is HSE06's by our DFT code. These values leave out spin–orbit coupling, which narrows the ground state's gap by 0.18 eV. The step from the perfect cell's highest filled level to the valence-band top is 0.13 eV, by two HSE06 runs in our DFT code on r²SCAN+rVV10's structures: the perfect supercell at its one k-point, and the crystal's own cell on a k-mesh. Having only one k-point shifts that level, usually downwards through the exact exchange, and counting the step from it cancels that error.", "As the Fermi level rises through the gap, the defect's charge goes from +2 to 0. (+2/0) lies 0.62 eV above the valence-band top and 0.20 eV below the conduction-band bottom. It takes more than one electron at once (negative U), and there the charge +1 lies 0.20 eV higher by a hydrogen-like estimate. No negative state was found to be stable in the gap.", "Counting from the valence-band top, the study from r²SCAN+rVV10's energies, in the same gap, has (+2/0) at 0.55 eV.", "At a charge of +2, its 3 nearest As (at first 2.80 Å away) move about 0.25 Å outwards. At a charge of 0, its 3 nearest As (at first 2.80 Å away) move by up to 0.2 Å outwards and 0.4 Å inwards.", "No run was made at a negative charge, since the search stops where PBEsol shows no level of the defect's own for more electrons, so such a state isn't ruled out."]}, "run_times": {"this_property": ["Our DFT code, r²SCAN single point, 2 runs (5 atoms): 5 s (100 k-points) and 9 s (392 k-points) on 4 vCPUs.", "Our DFT code, r²SCAN single point with band energies, 4 runs (5 atoms): from 6 s (169 k-points, bands at 4 k-points) to 12 s (200 k-points, bands at 105 k-points) on 4 vCPUs (AMD EPYC), summing to 36 s.", "Our DFT code, HSE06 single point with band energies (5 atoms, 121 k-points, bands at 9 k-points): 1.9 min on 16 vCPUs (AMD EPYC).", "Our DFT code, r²SCAN DFPT Γ-point phonons, permittivity and Born charges with their ground state (5 atoms, 392 k-points, further k-points of its own for the field's response): 83 s on 16 vCPUs (AMD EPYC).", "Our DFT code, r²SCAN DFPT Γ-point phonons with their ground state (5 atoms, 1,250 k-points): 58 s on 16 vCPUs (AMD EPYC).", "pydefect, finite-size charge corrections, 6 runs: 3 to 4 s each on 4 vCPUs, summing to 19 s.", "Our DFT code, HSE06 single point of the perfect supercell for the step to the valence-band top (50 atoms, 1 k-point): 10 s on 16 vCPUs (Intel Xeon).", "Our DFT code, HSE06 single point with band edges for the step to the valence-band top (5 atoms, 192 k-points): 5 s on 16 vCPUs (Intel Xeon).", "Its runs, timed or not, include those on the perfect crystal, and the semilocal search for the defect's structures."]}}